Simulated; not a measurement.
{"defect": "interstitial O", "place": "3.1 Å into the amorphous HfO₂ from interface 1, amorphous InGa₃Zn₂O₈ under amorphous HfO₂", "stack": "amorphous HfO₂ on amorphous InGa₃Zn₂O₈", "series": ["interstitial O in a stack of amorphous HfO₂ on amorphous InGa₃Zn₂O₈, by its depth at interface 1, amorphous InGa₃Zn₂O₈ under amorphous HfO₂"], "model": "The clean cell has 260 atoms and is 11.0 × 11.0 Å in the plane. It repeats 14 Å of amorphous InGa₃Zn₂O₈ and 12 Å of amorphous HfO₂, with no vacuum. The periodic stack has 14 Å of amorphous InGa₃Zn₂O₈ and 12 Å of amorphous HfO₂, with two abrupt interfaces and no hydrogen. Both glasses were melted and quenched together, with walls to keep their cations from mixing, on the learned potential NEP89, and then annealed on the learned potential PET-MAD, while a restraint kept the layers from polarising along the normal. This one was chosen from 8 that r²SCAN relaxed, by their energies, gaps, built-in fields and odd coordinations. It was quenched as InGaZnO₄, and Ga then replaced half of the In, evenly in depth and on the sites with fewer neighbours. r²SCAN aged it by keeping whichever of 601 local disturbances lowered it, and relaxed its atoms and its period at a fixed area. The glass rearranged on that replacement, with atoms moving by up to 2.3 Å, so a site may have other neighbours than in the InGaZnO₄ stack. It is one model of many possible local structures.", "method": "Plane-wave PAW DFT in our DFT code, with waves that fade out about a cutoff of 510 eV and end at 561, the one k-point (¼, ¼, ¼) and 0.01 eV of Gaussian smearing. The meta-GGA r²SCAN and the screened hybrid HSE06 each relaxed all the atoms, at a fixed lattice. The learned potential PET-MAD, which knows no charge, relaxed 76 starts near this site and proposed 32 forms. Rough neutral single points, and then the relaxed states' orbitals, suggested which charges could be stable with the Fermi level between about 0.3 and 4.5 eV on HSE06's scale below. No charge past ±4 was tried, nor past ±2 in a cell that differs from the clean one only by an O atom or an added H. r²SCAN relaxed the likeliest forms, and some that were built by rule, with the charge +2, +1, 0, −1 or −2. In each charge that it held, it also relaxed any new form among the lowest two that another learned potential found from those forms and 32 or more distortions. That search had two rounds, whose starts and forms are counted together, repeats included. The second had more and other distortions, and handed up to twice as many forms to r²SCAN. HSE06 relaxed the lowest of them and further starts, with the charge +2, +1, 0, −1 or −2. Each charge's lowest state was then solved again, in every functional, with a free spin and a search for lower electronic states. A charge counts only if it stays at the defect. Its periodic images are removed by this study's own solution of Komsa and Pasquarello's model, with a Gaussian charge and a fitted dipole between layers of calculated permittivity, lined up at the far atoms. As a check, HSE06 relaxed each state again in a cell of twice the area, without that search. A layer's band edges are calculated apart, in the same functional on a k-mesh, and lined up by the potential at its inner atoms. They are the bulk material's, and lack a thin layer's confinement, though a monolayer's are those of the lone sheet. A crystal's have r²SCAN's shift from spin–orbit coupling, which nothing else has, and a glass's lie in the tails of its bands. No energy has vibrations or temperature.", "known_errors": "Against 10 measured levels of dangling bonds at Si and SiC under SiO₂, HSE06 was 0.58 eV off on average (28% of the gap). That failed our check, as it did no better between like cases than predicting no change. On Si its +1/0 levels were on average 0.31 eV too low (28%), and its 0/−1 levels 0.13 eV too high (12%). On SiC those of a C adatom over a second-layer C, which may not be the measured centre, were 2.01 eV too high (62%). Against 46 measured levels of main-group defects in bulk crystals, placed in the middle of such stacks' channels, HSE06 gave a value for 43, and was 0.13 eV off on average (7% of the gap). That missed our marks, but beat predicting no change between like cases. Against 24 measured levels of transition metals placed likewise, HSE06 was 0.18 eV off on average (13% of the gap). That passed our check. Against 9 measured levels in insulators, which are less surely assigned, HSE06 gave a value for 7, and was 0.54 eV off on average (8% of the insulator's calculated gap), mostly too low. That missed our marks, but beat predicting no change between like cases. Against 36 measured valence offsets at insulators, HSE06 was 0.73 eV off on average (36% of their size), mostly too low. That missed our marks, but beat predicting no change between like cases. HSE06's isotropic hyperfine couplings were a median of 22% from 9 measured ones. That missed our marks, but beat predicting no change between like cases. A 4×4 k-mesh moved r²SCAN's formation energies of seven defects by up to 0.03 eV (about 1%) in a stack on Si that is 12 Å wide, and a Si vacancy's by 0.18 eV (about 5%) in one of 11 Å. The search for forms had one round unless the method says two, and it can miss a lower one, above all in a glass. After one round, a harder search put some charge over 0.1 eV lower in r²SCAN in 18 of 70 random defects, by 0.55 eV on average (19% of those formation energies) and up to 1.3. After two, a third round did so in 8 of 50 others, by 0.47 eV on average (23% of those formation energies) and up to 1.0. A state with fewer than two unpaired electrons had our DFT code's light search for lower electronic states, and its standard one lowered none of 180 such states. In 139 defects, VASP's r²SCAN levels on the same structures differed by 0.02 eV on average (0.8% of the first layer's HSE06 gap).", "notes": ["In HSE06 these atoms have left their sites in the clean stack, by up to 1.5 Å: in charge −1 and −2, O254. The energies and levels of such a charge include that rearrangement.", "In charge +1 the atoms ended in different forms in HSE06 and r²SCAN, so part of their difference is one of structure.", "In HSE06's charge −1 and −2 the stack has rebonded well beyond the defect, and an atom over 5 Å away has moved by over 1 Å. Its energy and levels include that rearrangement.", "In HSE06's charge +1, 0 and −2 the added atom has displaced one of the stack's own, which leaves O221 or O254 as the interstitial. ", "In HSE06's charge −1 and −2 the atoms that have moved or rebonded reach nearly or right across the cell, so that form may need its own periodic images. ", "The defect may have further levels in its own layer's wider gap, since a charge whose orbital lies in the bands of amorphous InGa₃Zn₂O₈ can't be kept on it here.", "A level within about 1 eV of an edge of amorphous HfO₂ may be that of a carrier which the glass traps by itself, beside the defect.", "In charge +2 it lies 5.9 Å into the amorphous HfO₂ from interface 1, amorphous InGa₃Zn₂O₈ under amorphous HfO₂.", "In charge −1 it lies 5.2 Å into the amorphous HfO₂ from interface 2, amorphous InGa₃Zn₂O₈ over amorphous HfO₂.", "In charge −2 it lies 5.6 Å into the amorphous HfO₂ from interface 1, amorphous InGa₃Zn₂O₈ under amorphous HfO₂.", "In HSE06 the valence band of amorphous HfO₂ reaches into the gap of amorphous InGa₃Zn₂O₈, to 0.52 eV, so a level or a Fermi level under that lies in that band.", "In the cell of twice the area, the stack rearranged far from the defect in charge +1, so that gives no check."], "conventions": "Edges, levels and orbitals count from each functional's own valence edge of amorphous InGa₃Zn₂O₈, where that layer comes nearest to the defect. A formation energy has the Fermi level there, and exchanges atoms with O₂ molecules. Atoms keep their numbers in the clean stack. The near atoms' places count from the defect's centre, with z across the layers. Each is at its periodic image nearest that, so a bond may cross the cell's edge. An IAO charge is an atom's charge in our DFT code's intrinsic atomic orbitals. A distortion includes any shift of whole layers against each other, which so small a cell can exaggerate.", "band_edges_eV": {"HSE06": {"amorphous InGa₃Zn₂O₈": {"valence": 0.0, "conduction": 2.86}, "amorphous HfO₂": {"valence": 0.52, "conduction": 6.08}}, "HISS": {"amorphous InGa₃Zn₂O₈": {"valence": 0.0, "conduction": 3.81}, "amorphous HfO₂": {"valence": 0.57, "conduction": 6.93}}, "TASK": {"amorphous InGa₃Zn₂O₈": {"valence": 0.0, "conduction": 2.71}, "amorphous HfO₂": {"valence": 0.38, "conduction": 5.69}}, "r²SCAN": {"amorphous InGa₃Zn₂O₈": {"valence": 0.0, "conduction": 1.71}, "amorphous HfO₂": {"valence": 0.4, "conduction": 4.85}}}, "lowest held charges as the Fermi level rises through the gap of amorphous InGa₃Zn₂O₈": {"HSE06": ["+2", "+1", "0", "−2"], "HISS": ["+2", "+1", "0", "−2"], "TASK": ["+2", "+1", "0", "−2"], "r²SCAN": ["+2", "+1", "0", "−2"]}, "charge_transition_levels": [{"charges": "+2/+1", "eV": {"HSE06": 1.52, "HISS": 2.01, "TASK": 0.35, "r²SCAN": 0.54}, "against amorphous InGa₃Zn₂O₈": {"in the gap": ["HSE06", "HISS", "TASK", "r²SCAN"]}, "in_HSE06": {"both_charges_can_be_the_lowest": true, "note": "The two charges differ in their bonds, so the distortion and any relaxation energy include that rebonding, which may have a barrier.", "from the edges of amorphous InGa₃Zn₂O₈, eV": {"over_valence": 1.52, "under_conduction": 1.34}, "from the edges of amorphous HfO₂, eV": {"over_valence": 1.0, "under_conduction": 4.55}}}, {"charges": "+1/0", "eV": {"HSE06": 1.79, "HISS": 2.3, "TASK": 1.0, "r²SCAN": 0.87}, "against amorphous InGa₃Zn₂O₈": {"in the gap": ["HSE06", "HISS", "TASK", "r²SCAN"]}, "in_HSE06": {"both_charges_can_be_the_lowest": true, "note": "The two charges differ in their bonds, so the distortion and any relaxation energy include that rebonding, which may have a barrier.", "from the edges of amorphous InGa₃Zn₂O₈, eV": {"over_valence": 1.79, "under_conduction": 1.07}, "from the edges of amorphous HfO₂, eV": {"over_valence": 1.27, "under_conduction": 4.29}, "at the fixed atoms of charge +1": {"vertical_level_eV": 3.49, "relaxation_energy_eV": 1.7}, "at the fixed atoms of charge 0": {"vertical_level_eV": 0.53}}}, {"charges": "0/−1", "eV": {"HSE06": 2.32, "HISS": 2.79, "TASK": 1.19, "r²SCAN": 1.27}, "against amorphous InGa₃Zn₂O₈": {"in the gap": ["HSE06", "HISS", "TASK", "r²SCAN"]}, "in_HSE06": {"both_charges_can_be_the_lowest": false, "note": "The two charges differ in their bonds, so the distortion and any relaxation energy include that rebonding, which may have a barrier.", "from the edges of amorphous InGa₃Zn₂O₈, eV": {"over_valence": 2.32, "under_conduction": 0.54}, "from the edges of amorphous HfO₂, eV": {"over_valence": 1.8, "under_conduction": 3.76}}}, {"charges": "0/−2", "eV": {"HSE06": 2.14, "HISS": 2.64, "TASK": 1.13, "r²SCAN": 1.21}, "against amorphous InGa₃Zn₂O₈": {"in the gap": ["HSE06", "HISS", "TASK", "r²SCAN"]}, "in_HSE06": {"both_charges_can_be_the_lowest": true, "note": "The two charges differ in their bonds, so the distortion and any relaxation energy include that rebonding, which may have a barrier.", "from the edges of amorphous InGa₃Zn₂O₈, eV": {"over_valence": 2.14, "under_conduction": 0.72}, "from the edges of amorphous HfO₂, eV": {"over_valence": 1.61, "under_conduction": 3.94}}}, {"charges": "−1/−2", "eV": {"HSE06": 1.95, "HISS": 2.49, "TASK": 1.08, "r²SCAN": 1.15}, "against amorphous InGa₃Zn₂O₈": {"in the gap": ["HSE06", "HISS", "TASK", "r²SCAN"]}, "in_HSE06": {"both_charges_can_be_the_lowest": false, "from the edges of amorphous InGa₃Zn₂O₈, eV": {"over_valence": 1.95, "under_conduction": 0.91}, "from the edges of amorphous HfO₂, eV": {"over_valence": 1.43, "under_conduction": 4.12}, "at the fixed atoms of charge −1": {"vertical_level_eV": 3.51, "relaxation_energy_eV": 1.55}, "at the fixed atoms of charge −2": {"vertical_level_eV": 0.66, "relaxation_energy_eV": 1.29}}}], "U = E(q+1) + E(q−1) − 2E(q), in eV, by q": {"+1": {"HSE06": 0.27, "HISS": 0.29, "TASK": 0.65, "r²SCAN": 0.33}, "0": {"HSE06": 0.53, "HISS": 0.49, "TASK": 0.19, "r²SCAN": 0.4}, "−1": {"HSE06": -0.37, "HISS": -0.3, "TASK": -0.11, "r²SCAN": -0.12}}, "charge_states": [{"charge": "+2", "formation_energy_eV": {"HSE06": -2.54, "HISS": -3.58, "r²SCAN": -0.81}, "in_HSE06": {"net_spin_moment_mu_B": 0, "atoms": [{"atom": "O261", "bonds_angstrom": {"O221": 1.403, "O131": 1.428, "Hf176": 2.277}, "bond_angles_degrees": [74.7, 112.1, 120.2], "iao_charge": 0.01}, {"atom": "Zn49", "bonds_angstrom": {"O228": 1.953, "O96": 1.981, "O110": 2.006}, "bond_angles_degrees": [117.1, 119.5, 119.9], "iao_charge": 1.49, "iao_charge_in_the_clean_stack": 1.47}, {"atom": "O98", "bonds_angstrom": {"Hf169": 2.106, "Hf148": 2.117, "In38": 2.19}, "bond_angles_degrees": [92.5, 102.3, 145.2], "iao_charge": -0.86, "iao_charge_in_the_clean_stack": -0.99}, {"atom": "Hf164", "bonds_angstrom": {"O248": 1.982, "O88": 2.083, "O198": 2.105, "O117": 2.122, "O221": 2.166, "O73": 2.181}, "iao_charge": 1.58, "iao_charge_in_the_clean_stack": 1.61}, {"atom": "O201", "bonds_angstrom": {"Hf174": 2.001, "Hf167": 2.135, "Hf173": 2.287}, "bond_angles_degrees": [90.8, 97.6, 160.2], "iao_charge": -0.79, "iao_charge_in_the_clean_stack": -0.8}, {"atom": "Hf166", "bonds_angstrom": {"O219": 2.013, "O92": 2.028, "O126": 2.038, "O202": 2.086, "O247": 2.108, "O194": 2.602}, "iao_charge": 1.57, "iao_charge_in_the_clean_stack": 1.56}, {"atom": "O221", "bonds_angstrom": {"O261": 1.403, "Hf164": 2.166, "Hf167": 2.248}, "bond_angles_degrees": [99.5, 126.3, 132.2], "iao_charge": -0.4, "iao_charge_in_the_clean_stack": -0.77}, {"atom": "Hf176", "bonds_angstrom": {"O216": 2.032, "O254": 2.059, "O138": 2.068, "O208": 2.071, "O126": 2.079, "O261": 2.277, "O131": 2.347}, "iao_charge": 1.52, "iao_charge_in_the_clean_stack": 1.56}], "new_bonds_angstrom": {"O73–Hf164": 2.18, "O131–O261": 1.43, "Hf173–O201": 2.29, "Hf176–O261": 2.28, "Hf178–O242": 2.34, "O221–O261": 1.4}, "broken_bonds_angstrom": {"Zn49–O98": 2.95, "Hf164–O201": 3.42, "Hf166–O221": 3.74, "Hf176–O221": 3.22}, "largest_move_of_a_host_atom_angstrom": {"within 5 Å": 0.92, "beyond": 0.69}, "included_correction_for_periodic_images_eV": 0.16, "near_atoms_angstrom": {"O221": [-0.29, 0.27, -0.5], "O261": [-0.52, 1.23, 0.49], "Hf167": [-0.83, -1.91, -0.4], "O254": [-1.55, -1.11, 1.39], "Hf164": [1.11, 1.37, -1.75], "O131": [-1.85, 1.73, 0.47], "O92": [0.86, -2.52, 0.64], "O88": [2.39, -0.26, -1.5], "O202": [2.64, -0.09, 1.11], "O201": [-0.88, -1.33, -2.45], "Hf176": [-1.42, 0.62, 2.49], "O126": [0.58, 0.21, 2.87], "Hf166": [1.55, -1.47, 2.24], "O198": [-0.57, 2.64, -1.69], "O248": [2.27, 2.29, -0.43], "O139": [-0.15, -3.55, -1.48], "O117": [1.29, 0.37, -3.61], "O208": [-0.78, 2.53, 2.98], "O247": [0.17, -2.53, 3.43], "Hf174": [-0.26, -0.69, -4.24], "O138": [-3.46, 0.93, 2.58], "O216": [-1.88, -0.74, 3.92], "O73": [1.86, 3.07, -2.88], "O194": [3.74, -2.58, 1.38], "Hf173": [-1.41, -3.47, -3.07], "O219": [2.64, -1.86, 3.89], "Hf148": [-1.94, -0.19, 5.86], "Hf169": [-1.4, 2.79, 6.2], "O98": [-1.64, 1.14, 7.48], "O110": [1.08, 1.08, 8.65], "O96": [0.27, -2.19, 9.09], "Zn49": [-0.09, -0.29, 9.53], "In38": [-2.55, 2.05, 9.25], "O228": [-1.84, 0.22, 10.23]}}, "change of HSE06's formation energy in a cell of twice the area, eV": -0.11, "higher_forms_without_the_electronic_search": {"r²SCAN": [{"eV_higher": 0.48, "net_spin_moment_mu_B": 0, "new_bonds_angstrom": {"O73–Hf164": 2.19, "Hf173–O201": 2.2, "Hf176–O261": 2.42, "Hf178–O242": 2.35, "O221–O261": 1.36}, "broken_bonds_angstrom": {"Hf164–O201": 3.6, "Hf176–O221": 3.23}}]}}, {"charge": "+1", "formation_energy_eV": {"HSE06": -1.02, "HISS": -1.57, "r²SCAN": -0.28}, "in_HSE06": {"net_spin_moment_mu_B": 1, "atoms": [{"atom": "O261", "bonds_angstrom": {"Hf164": 1.938, "Hf167": 2.019}, "bond_angles_degrees": [132.6], "iao_charge": -0.76}, {"atom": "O221", "bonds_angstrom": {"O198": 1.307, "Hf164": 2.318}, "bond_angles_degrees": [75.3], "iao_charge": -0.15, "iao_charge_in_the_clean_stack": -0.77}, {"atom": "O198", "bonds_angstrom": {"O221": 1.307, "Hf159": 2.353, "Hf164": 2.356, "Hf146": 2.53}, "bond_angles_degrees": [72.2, 93.8, 99.4, 112.9, 118.3, 158.2], "iao_charge": -0.27, "iao_charge_in_the_clean_stack": -0.82}, {"atom": "Ga2", "bonds_angstrom": {"O78": 1.864, "O90": 1.873, "O212": 1.899, "O249": 1.946}, "bond_angles_degrees": [90.0, 93.9, 96.6, 99.3, 109.8, 154.1], "iao_charge": 1.06, "iao_charge_in_the_clean_stack": 1.06}, {"atom": "O195", "bonds_angstrom": {"Ga15": 1.962, "Hf143": 2.188, "Hf144": 2.236}, "bond_angles_degrees": [89.4, 98.4, 102.1], "iao_charge": -0.8, "iao_charge_in_the_clean_stack": -0.8}, {"atom": "Hf164", "bonds_angstrom": {"O261": 1.938, "O88": 1.972, "O248": 2.014, "O117": 2.151, "O221": 2.318, "O198": 2.356, "O73": 2.499}, "iao_charge": 1.52, "iao_charge_in_the_clean_stack": 1.61}, {"atom": "O201", "bonds_angstrom": {"Hf174": 2.004, "Hf167": 2.167, "Hf173": 2.181}, "bond_angles_degrees": [93.7, 100.4, 152.5], "iao_charge": -0.79, "iao_charge_in_the_clean_stack": -0.8}, {"atom": "Hf166", "bonds_angstrom": {"O92": 2.026, "O219": 2.027, "O126": 2.043, "O202": 2.06, "O247": 2.153, "O194": 2.669}, "iao_charge": 1.59, "iao_charge_in_the_clean_stack": 1.56}], "new_bonds_angstrom": {"O73–Hf164": 2.5, "Hf164–O261": 1.94, "Hf167–O261": 2.02, "Hf173–O201": 2.18, "Hf178–O242": 2.14, "O198–O221": 1.31}, "broken_bonds_angstrom": {"Ga2–O195": 2.4, "Hf164–O201": 3.33, "Hf166–O221": 5.84, "Hf167–O221": 3.77, "Hf172–O242": 2.93, "Hf176–O221": 4.57}, "largest_move_of_a_host_atom_angstrom": {"within 5 Å": 3.12, "beyond": 0.74}, "hirshfeld_spins": {"O221": 0.57, "O198": 0.33}, "hyperfine_couplings_MHz": [{"atom": "O221", "isotope": "O-17", "isotropic": -53.8, "principal_values": [-270.1, 52.2, 56.6]}, {"atom": "O198", "isotope": "O-17", "isotropic": -34.2, "principal_values": [-160.4, 26.4, 31.3]}, {"atom": "O131", "isotope": "O-17", "isotropic": -3.8, "principal_values": [-8.5, -1.5, -1.4]}, {"atom": "O261", "isotope": "O-17", "isotropic": -0.1, "principal_values": [-5.6, 2.4, 2.9]}], "localised_orbitals": [{"eV": 2.94, "spin": "down", "filling": 0.0, "share_on_the_near_atoms": 0.9, "largest_shares": {"O221": 0.54, "O198": 0.31}}], "included_correction_for_periodic_images_eV": 0.04, "near_atoms_angstrom": {"O261": [0.13, -0.05, -0.3], "Hf167": [-0.72, -1.88, -0.4], "Hf164": [1.16, 0.99, -1.57], "O254": [-1.65, -1.17, 1.32], "Hf176": [-1.45, 0.7, 2.2], "O126": [0.54, 0.27, 2.68], "O221": [-1.0, 1.37, -2.3], "O92": [0.89, -2.63, 0.68], "O198": [-0.75, 2.37, -1.49], "O202": [2.78, -0.18, 1.06], "O131": [-2.26, 1.87, 0.66], "Hf166": [1.56, -1.42, 2.16], "O201": [-0.95, -1.41, -2.5], "O88": [2.62, -0.34, -1.53], "O248": [2.25, 2.23, -0.41], "O117": [1.33, 0.21, -3.57], "O139": [-0.2, -3.65, -1.47], "O247": [0.18, -2.51, 3.4], "Hf174": [-0.26, -0.72, -4.25], "Hf159": [-2.55, 3.54, -0.56], "O73": [1.77, 3.06, -2.83], "O194": [3.82, -2.59, 1.36], "Hf173": [-1.44, -3.46, -3.05], "O219": [2.62, -1.84, 3.83], "Hf146": [0.16, 4.39, -2.71], "Hf143": [-2.86, 2.28, -4.32], "Hf144": [5.25, 0.89, -5.27], "O195": [-3.9, 1.76, -6.17], "O78": [-2.63, -0.63, -7.4], "Ga15": [-4.89, 3.41, -6.56], "Ga2": [-4.29, 0.08, -7.84], "O212": [4.98, 0.76, -7.44], "O90": [-5.06, -1.52, -8.43], "O249": [-3.68, 0.79, -9.55]}}}, {"charge": "0", "formation_energy_eV": {"HSE06": 0.78, "HISS": 0.73, "r²SCAN": 0.59}, "in_HSE06": {"net_spin_moment_mu_B": 0, "atoms": [{"atom": "O261", "bonds_angstrom": {"Hf164": 1.967, "Hf167": 2.087, "Hf176": 2.589}, "bond_angles_degrees": [99.3, 119.8, 136.1], "iao_charge": -0.78}, {"atom": "Hf164", "bonds_angstrom": {"O261": 1.967, "O88": 2.033, "O248": 2.036, "O221": 2.143, "O117": 2.236, "O198": 2.277, "O73": 2.812}, "iao_charge": 1.56, "iao_charge_in_the_clean_stack": 1.61}, {"atom": "O201", "bonds_angstrom": {"Hf174": 1.999, "Hf167": 2.121, "Hf173": 2.264}, "bond_angles_degrees": [92.4, 98.3, 161.4], "iao_charge": -0.78, "iao_charge_in_the_clean_stack": -0.8}, {"atom": "Hf166", "bonds_angstrom": {"O92": 2.011, "O219": 2.031, "O126": 2.04, "O202": 2.055, "O247": 2.151, "O194": 2.647}, "iao_charge": 1.57, "iao_charge_in_the_clean_stack": 1.56}, {"atom": "O221", "bonds_angstrom": {"O198": 1.445, "Hf164": 2.143, "Hf143": 2.769, "Hf174": 2.818}, "bond_angles_degrees": [76.0, 84.9, 86.5, 103.6, 151.4, 158.3], "iao_charge": -0.47, "iao_charge_in_the_clean_stack": -0.77}, {"atom": "Hf167", "bonds_angstrom": {"O254": 2.071, "O92": 2.072, "O261": 2.087, "O201": 2.121, "O139": 2.139, "O243": 2.189, "O246": 2.346}, "iao_charge": 1.53, "iao_charge_in_the_clean_stack": 1.52}, {"atom": "Hf176", "bonds_angstrom": {"O254": 2.069, "O131": 2.072, "O126": 2.081, "O208": 2.121, "O138": 2.143, "O216": 2.235, "O261": 2.589}, "iao_charge": 1.58, "iao_charge_in_the_clean_stack": 1.56}], "new_bonds_angstrom": {"Hf143–O221": 2.77, "Hf164–O261": 1.97, "Hf167–O261": 2.09, "Hf173–O201": 2.26, "Hf174–O221": 2.82, "Hf176–O261": 2.59, "Hf178–O242": 2.47, "O198–O221": 1.44}, "broken_bonds_angstrom": {"Hf164–O201": 3.05, "Hf166–O221": 5.87, "Hf167–O221": 3.83, "Hf176–O221": 4.51}, "largest_move_of_a_host_atom_angstrom": {"within 5 Å": 3.15, "beyond": 0.34}, "localised_orbitals": [{"eV": 0.8, "spin": "both", "filling": 1.0, "share_on_the_near_atoms": 0.85, "largest_shares": {"O221": 0.52, "O198": 0.21}}], "included_correction_for_periodic_images_eV": -0.01, "near_atoms_angstrom": {"O261": [0.0, 0.0, 0.0], "Hf164": [0.93, 0.96, -1.45], "Hf167": [-0.8, -1.89, -0.36], "O254": [-1.81, -1.22, 1.33], "Hf176": [-1.4, 0.66, 2.08], "O126": [0.53, 0.24, 2.75], "O92": [0.83, -2.62, 0.69], "O88": [2.45, -0.39, -1.44], "O201": [-0.82, -1.35, -2.41], "O221": [-0.97, 1.37, -2.35], "O131": [-2.26, 1.82, 0.59], "O202": [2.74, -0.15, 1.12], "Hf166": [1.52, -1.44, 2.16], "O198": [-0.68, 2.57, -1.6], "O248": [2.17, 2.22, -0.44], "O117": [1.36, 0.26, -3.53], "O139": [-0.2, -3.63, -1.45], "O208": [-0.8, 2.51, 2.93], "O243": [-2.64, -2.77, -1.15], "O246": [-1.47, -3.75, 0.91], "O247": [0.14, -2.52, 3.41], "Hf174": [-0.25, -0.65, -4.19], "O216": [-1.85, -0.7, 3.79], "O138": [-3.45, 0.91, 2.65], "O73": [1.83, 3.18, -2.91], "O194": [3.77, -2.59, 1.36], "Hf173": [-1.4, -3.44, -3.05], "O219": [2.6, -1.85, 3.83], "Hf143": [-2.77, 2.22, -4.27]}}, "change of HSE06's formation energy in a cell of twice the area, eV": 0.11, "higher_forms_without_the_electronic_search": {"HSE06": [{"eV_higher": 0.04, "net_spin_moment_mu_B": 0, "new_bonds_angstrom": {"O73–Hf164": 2.29, "O120–Hf177": 2.33, "Hf158–O241": 2.55, "Hf164–O261": 2.18, "Hf171–O255": 2.52, "Hf173–O201": 2.17, "Hf176–O261": 2.37, "Hf178–O242": 2.15, "O221–O261": 1.44}, "broken_bonds_angstrom": {"O120–Hf153": 2.92, "Hf164–O201": 3.69, "Hf166–O221": 3.72, "Hf172–O242": 3.08, "Hf176–O221": 3.15}}], "r²SCAN": [{"eV_higher": 0.06, "net_spin_moment_mu_B": 0, "new_bonds_angstrom": {"O73–Hf164": 2.29, "Hf164–O261": 2.2, "Hf173–O201": 2.17, "Hf176–O261": 2.32, "Hf178–O242": 2.17, "O221–O261": 1.48}, "broken_bonds_angstrom": {"Hf164–O201": 3.65, "Hf172–O242": 3.03, "Hf176–O221": 3.14}}, {"eV_higher": 0.3, "net_spin_moment_mu_B": 0, "new_bonds_angstrom": {"O73–Hf164": 2.57, "Hf164–O261": 1.94, "Hf165–O221": 2.46, "Hf167–O261": 2.05, "Hf171–O255": 2.62, "Hf172–O201": 2.78, "Hf172–O221": 2.54, "Hf173–O201": 2.37, "Hf178–O242": 2.11, "O221–O254": 1.49}, "broken_bonds_angstrom": {"Zn57–O193": 2.58, "O97–Hf178": 2.88, "Hf164–O201": 3.46, "Hf164–O221": 4.42, "Hf172–O242": 3.55}}, {"eV_higher": 0.35, "net_spin_moment_mu_B": 0, "new_bonds_angstrom": {"O73–Hf164": 2.58, "Hf164–O261": 2.13, "Hf166–O221": 2.32, "Hf176–O261": 2.17, "Hf178–O242": 2.48, "O221–O261": 1.46}, "broken_bonds_angstrom": {"Hf176–O221": 3.0}}, {"eV_higher": 0.41, "net_spin_moment_mu_B": 0, "new_bonds_angstrom": {"O73–Hf164": 2.45, "Hf164–O261": 2.12, "Hf166–O221": 2.5, "Hf173–O201": 2.53, "Hf176–O261": 2.23, "Hf178–O242": 2.14, "O221–O261": 1.47}, "broken_bonds_angstrom": {"Hf164–O201": 3.23, "Hf172–O242": 3.2, "Hf176–O221": 3.09}}, {"eV_higher": 0.57, "net_spin_moment_mu_B": 0, "new_bonds_angstrom": {"O73–Hf164": 2.47, "O120–Hf177": 2.25, "O126–O261": 1.47, "Hf141–O261": 2.18, "Hf153–O261": 2.47, "Hf158–O241": 2.54, "Hf171–O255": 2.44, "Hf173–O201": 2.25, "Hf176–O261": 2.32, "Hf178–O242": 2.11}, "broken_bonds_angstrom": {"O120–Hf153": 3.08, "Hf164–O201": 3.55, "Hf172–O242": 3.31, "Hf176–O221": 2.92}}, {"eV_higher": 0.74, "net_spin_moment_mu_B": 2, "new_bonds_angstrom": {"O64–Hf173": 2.35, "O73–Hf164": 2.5, "O120–Hf177": 2.33, "Hf156–O261": 2.08, "Hf158–O241": 2.48, "Hf165–O254": 2.27, "Hf166–O261": 2.24, "Hf167–O261": 2.1, "Hf171–O255": 2.32, "Hf172–O201": 2.56, "Hf172–O254": 2.29, "Hf176–O261": 2.09, "Hf178–O242": 2.12}, "broken_bonds_angstrom": {"Zn57–O193": 2.66, "O67–Hf145": 3.18, "O97–Hf178": 3.07, "O120–Hf153": 2.98, "O140–Hf179": 2.97, "Hf156–O254": 3.55, "Hf164–O201": 3.38, "Hf166–O194": 3.03, "Hf172–O242": 3.6}}, {"eV_higher": 0.92, "net_spin_moment_mu_B": 0, "new_bonds_angstrom": {"O73–Hf164": 2.41, "O126–O261": 1.5, "Hf166–O261": 2.16, "Hf173–O201": 2.19, "Hf176–O261": 2.18, "Hf178–O242": 2.12}, "broken_bonds_angstrom": {"Hf164–O201": 3.55, "Hf172–O242": 3.22, "Hf176–O221": 3.31}}]}}, {"charge": "−1", "formation_energy_eV": {"HSE06": 3.1, "HISS": 3.52, "r²SCAN": 1.86}, "in_HSE06": {"net_spin_moment_mu_B": 1, "atoms": [{"atom": "O261", "bonds_angstrom": {"Hf156": 2.104, "Hf176": 2.115, "Hf167": 2.124, "Hf166": 2.235}, "bond_angles_degrees": [97.8, 102.4, 103.9, 112.1, 115.1, 121.5], "iao_charge": -0.74}, {"atom": "O254", "bonds_angstrom": {"Hf172": 2.177, "Hf165": 2.328, "Hf167": 2.377}, "bond_angles_degrees": [95.3, 99.0, 159.0], "iao_charge": -0.51, "iao_charge_in_the_clean_stack": -0.77}, {"atom": "Zn57", "bonds_angstrom": {"O85": 1.902, "O237": 1.938, "O73": 1.941}, "bond_angles_degrees": [102.0, 109.8, 146.5], "iao_charge": 1.51, "iao_charge_in_the_clean_stack": 1.52}, {"atom": "O193", "bonds_angstrom": {"Hf179": 2.076, "Hf144": 2.083, "Hf178": 2.084}, "bond_angles_degrees": [100.8, 103.1, 126.5], "iao_charge": -0.77, "iao_charge_in_the_clean_stack": -0.83}, {"atom": "O97", "bonds_angstrom": {"Hf172": 2.024, "Hf163": 2.052, "Hf179": 2.187}, "bond_angles_degrees": [106.7, 111.3, 111.7], "iao_charge": -0.76, "iao_charge_in_the_clean_stack": -0.77}, {"atom": "Hf178", "bonds_angstrom": {"O88": 2.047, "O113": 2.056, "O193": 2.084, "O242": 2.1, "O137": 2.127, "O117": 2.138}, "iao_charge": 1.55, "iao_charge_in_the_clean_stack": 1.55}, {"atom": "O120", "bonds_angstrom": {"Hf168": 2.044, "Hf154": 2.08, "Hf177": 2.304}, "bond_angles_degrees": [96.7, 97.2, 151.8], "iao_charge": -0.79, "iao_charge_in_the_clean_stack": -0.8}, {"atom": "Hf153", "bonds_angstrom": {"O202": 2.028, "O135": 2.058, "O127": 2.101, "O71": 2.121, "O184": 2.14, "O248": 2.159}, "iao_charge": 1.58, "iao_charge_in_the_clean_stack": 1.58}], "new_bonds_angstrom": {"O73–Hf164": 2.51, "O120–Hf177": 2.3, "Hf156–O261": 2.1, "Hf158–O241": 2.49, "Hf165–O254": 2.33, "Hf166–O261": 2.24, "Hf167–O261": 2.12, "Hf171–O255": 2.38, "Hf172–O201": 2.74, "Hf172–O254": 2.18, "Hf173–O201": 2.34, "Hf176–O261": 2.12, "Hf178–O242": 2.1}, "broken_bonds_angstrom": {"Zn57–O193": 2.66, "O97–Hf178": 2.93, "O120–Hf153": 2.98, "Hf156–O254": 3.56, "Hf164–O201": 3.57, "Hf166–O194": 3.05, "Hf172–O242": 3.54, "Hf176–O221": 3.03, "Hf176–O254": 2.9}, "largest_move_of_a_host_atom_angstrom": {"within 5 Å": 1.53, "beyond": 1.05}, "hirshfeld_spins": {"O254": 0.7, "O187": 0.2}, "hyperfine_couplings_MHz": [{"atom": "O254", "isotope": "O-17", "isotropic": -55.2, "principal_values": [-294.0, 63.6, 64.9]}, {"atom": "O187", "isotope": "O-17", "isotropic": -69.6, "principal_values": [-142.1, -33.5, -33.4]}, {"atom": "Hf179", "isotope": "Hf-177", "isotropic": 29.3, "principal_values": [24.8, 25.0, 38.0]}, {"atom": "O261", "isotope": "O-17", "isotropic": -7.5, "principal_values": [-16.5, -3.1, -3.0]}], "localised_orbitals": [{"eV": 3.3, "spin": "down", "filling": 0.0, "share_on_the_near_atoms": 0.72, "largest_shares": {"O254": 0.63, "O187": 0.18}}], "included_correction_for_periodic_images_eV": 0.0, "near_atoms_angstrom": {"O221": [0.17, -0.09, -0.34], "Hf167": [-0.72, -1.93, -0.38], "Hf164": [1.13, 1.1, -1.49], "O261": [-0.82, -1.32, 1.65], "Hf176": [-1.32, 0.67, 2.18], "O131": [-2.02, 1.81, 0.66], "O126": [0.68, 0.37, 2.76], "O254": [-2.75, -0.83, 0.16], "Hf166": [1.36, -1.47, 2.12], "O92": [1.05, -2.7, 0.57], "O198": [-0.47, 2.48, -1.59], "O201": [-1.25, -1.39, -2.4], "O202": [2.82, -0.3, 1.14], "O88": [2.69, -0.35, -1.57], "O248": [2.41, 2.24, -0.35], "O117": [1.04, 0.19, -3.43], "O139": [-0.03, -3.55, -1.53], "Hf153": [3.48, 1.6, 1.41], "Hf163": [4.07, -1.22, -0.25], "O135": [2.19, 2.97, 2.24], "Hf156": [-1.66, -2.72, 2.97], "Hf165": [-4.2, 0.89, 0.78], "Hf172": [-3.85, -1.59, -1.56], "O73": [1.93, 3.02, -2.9], "Hf178": [2.94, -0.77, -3.56], "O184": [3.16, 1.0, 3.44], "O127": [4.78, 1.11, -0.16], "O137": [1.96, -2.65, -3.74], "Hf168": [3.23, 3.85, -1.38], "O193": [4.09, 0.97, -3.44], "O97": [5.31, -0.79, -1.83], "Hf179": [-5.41, 1.37, -2.07], "O120": [4.31, 4.25, 0.31], "Zn57": [2.78, 2.95, -4.64], "Hf177": [4.27, -4.46, 0.12], "O71": [5.38, 2.14, 2.18], "O242": [4.47, -2.19, -3.79], "O113": [3.34, -0.22, -5.5], "Hf154": [-4.96, 4.11, 1.45], "O85": [1.43, 3.67, -5.77], "Hf144": [5.11, 0.88, -5.25], "O237": [4.44, 2.79, -5.63]}}, "higher_forms_without_the_electronic_search": {"r²SCAN": [{"eV_higher": 0.49, "net_spin_moment_mu_B": 1, "new_bonds_angstrom": {"Hf159–O261": 2.03, "Hf169–O208": 2.39, "Hf175–O261": 2.17, "Hf176–O261": 2.22}, "broken_bonds_angstrom": {"Hf159–O214": 3.02}}, {"eV_higher": 1.01, "net_spin_moment_mu_B": 1, "new_bonds_angstrom": {"O67–Hf155": 2.8, "O73–Hf164": 2.46, "O120–Hf177": 2.33, "Hf145–O202": 2.16, "Hf150–O207": 2.63, "Hf153–O261": 2.04, "Hf158–O202": 2.2, "Hf163–O261": 2.08, "Hf166–O261": 2.07, "Hf171–O255": 2.44, "Hf172–O223": 2.31, "Hf173–O201": 2.27, "Hf178–O242": 2.1}, "broken_bonds_angstrom": {"O67–Hf145": 3.53, "O120–Hf153": 2.98, "O125–Hf155": 2.92, "Hf163–O202": 2.92, "Hf164–O201": 3.44, "Hf166–O202": 3.28, "Hf172–O242": 3.37, "Hf176–O221": 2.84}}, {"eV_higher": 1.33, "net_spin_moment_mu_B": 1, "new_bonds_angstrom": {"O73–Hf164": 2.55, "O120–Hf177": 2.26, "Hf158–O241": 2.5, "Hf164–O261": 2.15, "Hf166–O254": 2.51, "Hf166–O261": 2.53, "Hf171–O255": 2.41, "Hf173–O201": 2.1, "Hf176–O261": 2.24, "Hf178–O242": 2.16}, "broken_bonds_angstrom": {"O67–Hf145": 3.18, "O120–Hf153": 2.99, "Hf164–O201": 3.78, "Hf166–O194": 3.16, "Hf172–O242": 3.16, "Hf176–O221": 3.31}}, {"eV_higher": 1.65, "net_spin_moment_mu_B": 1, "new_bonds_angstrom": {"Hf164–O261": 2.05, "Hf166–O221": 2.25, "Hf176–O261": 2.17}}, {"eV_higher": 1.92, "net_spin_moment_mu_B": 1, "new_bonds_angstrom": {"O120–Hf177": 2.19, "Hf153–O261": 2.18, "Hf164–O261": 2.27, "Hf166–O261": 2.2, "Hf171–O255": 2.36, "Hf173–O201": 2.14, "Hf178–O242": 2.12}, "broken_bonds_angstrom": {"Zn57–O193": 2.48, "O67–Hf145": 3.08, "O120–Hf153": 3.07, "Hf164–O201": 3.71, "Hf166–O194": 3.16, "Hf172–O242": 3.28, "Hf176–O221": 3.35}}]}}, {"charge": "−2", "formation_energy_eV": {"HSE06": 5.05, "HISS": 6.01, "r²SCAN": 3.02}, "in_HSE06": {"net_spin_moment_mu_B": 0, "atoms": [{"atom": "O261", "bonds_angstrom": {"Hf156": 2.091, "Hf176": 2.1, "Hf167": 2.111, "Hf166": 2.166}, "bond_angles_degrees": [101.9, 105.3, 106.9, 112.0, 113.0, 116.4], "iao_charge": -0.72}, {"atom": "Zn57", "bonds_angstrom": {"O85": 1.906, "O73": 1.931, "O237": 1.941}, "bond_angles_degrees": [102.4, 108.5, 147.8], "iao_charge": 1.51, "iao_charge_in_the_clean_stack": 1.52}, {"atom": "O193", "bonds_angstrom": {"Hf178": 2.071, "Hf144": 2.074, "Hf179": 2.086}, "bond_angles_degrees": [102.2, 103.4, 125.2], "iao_charge": -0.78, "iao_charge_in_the_clean_stack": -0.83}, {"atom": "O67", "bonds_angstrom": {"Hf152": 1.972, "Zn53": 1.994, "Hf141": 2.146}, "bond_angles_degrees": [95.3, 121.3, 138.8], "iao_charge": -0.92, "iao_charge_in_the_clean_stack": -0.92}, {"atom": "Hf145", "bonds_angstrom": {"O184": 1.98, "O219": 1.991, "O204": 2.074, "O258": 2.088, "O225": 2.131, "O224": 2.336}, "iao_charge": 1.52, "iao_charge_in_the_clean_stack": 1.54}, {"atom": "O97", "bonds_angstrom": {"Hf163": 2.039, "Hf172": 2.045, "Hf179": 2.175}, "bond_angles_degrees": [106.3, 110.3, 112.4], "iao_charge": -0.76, "iao_charge_in_the_clean_stack": -0.77}, {"atom": "Hf178", "bonds_angstrom": {"O88": 2.048, "O113": 2.065, "O193": 2.071, "O242": 2.1, "O137": 2.124, "O117": 2.131}, "iao_charge": 1.55, "iao_charge_in_the_clean_stack": 1.55}, {"atom": "O120", "bonds_angstrom": {"Hf168": 2.04, "Hf154": 2.077, "Hf177": 2.327}, "bond_angles_degrees": [96.2, 96.9, 152.3], "iao_charge": -0.79, "iao_charge_in_the_clean_stack": -0.8}], "new_bonds_angstrom": {"O73–Hf164": 2.54, "O120–Hf177": 2.33, "Hf156–O261": 2.09, "Hf158–O232": 2.75, "Hf158–O241": 2.51, "Hf165–O254": 2.29, "Hf166–O261": 2.17, "Hf167–O261": 2.11, "Hf171–O255": 2.36, "Hf172–O201": 2.58, "Hf172–O254": 2.08, "Hf173–O201": 2.39, "Hf176–O261": 2.1, "Hf178–O242": 2.1}, "broken_bonds_angstrom": {"Zn57–O193": 2.64, "O67–Hf145": 3.16, "O97–Hf178": 3.01, "O120–Hf153": 2.96, "O129–Hf179": 2.92, "O140–Hf179": 2.89, "Hf156–O254": 3.46, "Hf164–O201": 3.58, "Hf172–O242": 3.66, "Hf176–O221": 2.96, "Hf176–O254": 2.92}, "largest_move_of_a_host_atom_angstrom": {"within 5 Å": 1.45, "beyond": 1.07}, "included_correction_for_periodic_images_eV": 0.1, "near_atoms_angstrom": {"O221": [0.19, -0.1, -0.31], "Hf167": [-0.82, -1.9, -0.32], "Hf164": [1.14, 1.08, -1.46], "O261": [-0.72, -1.33, 1.71], "Hf176": [-1.28, 0.65, 2.15], "O131": [-1.96, 1.77, 0.6], "O254": [-2.71, -0.97, 0.18], "O126": [0.71, 0.36, 2.78], "Hf166": [1.4, -1.49, 2.12], "O92": [1.05, -2.72, 0.59], "O198": [-0.45, 2.47, -1.6], "O201": [-1.33, -1.35, -2.36], "O202": [2.85, -0.3, 1.15], "O88": [2.72, -0.36, -1.59], "O248": [2.43, 2.23, -0.35], "O117": [1.0, 0.17, -3.41], "O139": [-0.07, -3.52, -1.52], "Hf163": [4.1, -1.23, -0.25], "Hf172": [-3.76, -1.53, -1.51], "Hf156": [-1.63, -2.73, 2.96], "Hf141": [1.26, 2.03, 3.84], "O73": [1.94, 3.02, -2.9], "Hf178": [2.91, -0.78, -3.58], "O184": [3.18, 1.0, 3.45], "O137": [1.95, -2.67, -3.72], "O219": [2.66, -1.9, 3.76], "Hf168": [3.23, 3.85, -1.38], "O193": [4.04, 0.95, -3.49], "O97": [5.34, -0.82, -1.81], "Hf145": [3.74, -0.48, 4.64], "Hf179": [-5.47, 1.33, -2.08], "O120": [4.32, 4.22, 0.3], "Zn57": [2.78, 2.96, -4.64], "Hf177": [4.29, -4.46, 0.13], "O242": [4.45, -2.19, -3.8], "O204": [2.1, -0.69, 5.89], "O113": [3.31, -0.23, -5.54], "O67": [2.38, 2.17, 5.67], "Hf154": [-4.94, 4.08, 1.43], "Zn53": [1.28, 0.84, 6.67], "O258": [-5.47, -1.33, 3.98], "O85": [1.42, 3.67, -5.77], "Hf144": [5.09, 0.88, -5.28], "O224": [5.32, 1.08, 5.38], "O237": [4.42, 2.8, -5.67], "Hf152": [4.2, 2.65, 6.25], "O225": [4.7, -1.22, 6.39]}}, "higher_forms_without_the_electronic_search": {"r²SCAN": [{"eV_higher": 0.9, "net_spin_moment_mu_B": 0, "new_bonds_angstrom": {"O67–Hf155": 2.64, "O73–Hf164": 2.46, "O120–Hf177": 2.27, "Hf145–O202": 2.14, "Hf150–O207": 2.52, "Hf153–O261": 2.02, "Hf158–O202": 2.12, "Hf163–O261": 2.06, "Hf166–O261": 2.03, "Hf171–O255": 2.4, "Hf172–O223": 2.25, "Hf173–O201": 2.25, "Hf175–O189": 2.83, "Hf178–O242": 2.11}, "broken_bonds_angstrom": {"O67–Hf145": 3.69, "O120–Hf153": 3.22, "O125–Hf155": 3.0, "Hf163–O202": 2.99, "Hf164–O201": 3.47, "Hf166–O202": 3.44, "Hf172–O242": 3.37}}, {"eV_higher": 1.0, "net_spin_moment_mu_B": 0, "new_bonds_angstrom": {"In39–O204": 2.18, "O73–Hf164": 2.44, "O120–Hf177": 2.37, "O126–Hf145": 2.21, "O126–Hf162": 2.23, "Hf141–O261": 2.14, "Hf166–O261": 2.07, "Hf171–O255": 2.43, "Hf173–O201": 2.2, "Hf176–O261": 2.02, "Hf178–O242": 2.11}, "broken_bonds_angstrom": {"O120–Hf153": 2.86, "O126–Hf176": 3.76, "Hf164–O201": 3.5, "Hf172–O242": 3.29, "Hf176–O221": 2.98}}, {"eV_higher": 2.01, "net_spin_moment_mu_B": 0, "new_bonds_angstrom": {"O120–Hf177": 2.15, "Hf153–O261": 2.14, "Hf158–O241": 2.53, "Hf164–O261": 2.1, "Hf166–O254": 2.61, "Hf166–O261": 2.23, "Hf171–O255": 2.33, "Hf173–O201": 2.08, "Hf178–O242": 2.15}, "broken_bonds_angstrom": {"Zn57–O193": 2.64, "O67–Hf145": 3.28, "O120–Hf153": 3.24, "Hf164–O201": 3.76, "Hf166–O194": 3.29, "Hf172–O242": 3.32, "Hf176–O221": 3.36}}, {"eV_higher": 2.04, "net_spin_moment_mu_B": 0, "new_bonds_angstrom": {"O64–Hf173": 2.42, "O120–Hf177": 2.21, "Hf158–O241": 2.52, "Hf164–O261": 1.97, "Hf166–O254": 2.44, "Hf166–O261": 2.32, "Hf171–O255": 2.39, "Hf172–O223": 2.82, "Hf173–O201": 2.04, "Hf176–O261": 2.23, "Hf178–O242": 2.17}, "broken_bonds_angstrom": {"Zn57–O193": 2.59, "O64–Hf180": 2.94, "O67–Hf145": 3.18, "O89–Hf173": 3.2, "O117–Hf164": 2.84, "O120–Hf153": 3.04, "Hf164–O201": 4.07, "Hf166–O194": 3.28, "Hf172–O242": 3.39, "Hf173–O243": 2.88, "Hf176–O221": 3.55}}, {"eV_higher": 2.16, "net_spin_moment_mu_B": 0, "new_bonds_angstrom": {"O120–Hf177": 2.25, "Hf141–O261": 2.22, "Hf153–O261": 2.15, "Hf164–O202": 2.8, "Hf164–O261": 2.05, "Hf166–O184": 2.79, "Hf171–O255": 2.57, "Hf173–O201": 2.41}, "broken_bonds_angstrom": {"O117–Hf164": 3.3, "O120–Hf153": 2.93, "Hf164–O201": 3.51}}, {"eV_higher": 2.19, "net_spin_moment_mu_B": 0, "new_bonds_angstrom": {"Hf141–O261": 2.24, "Hf153–O261": 2.13, "Hf164–O202": 2.74, "Hf164–O261": 2.06, "Hf166–O221": 2.45}, "broken_bonds_angstrom": {"O117–Hf164": 3.35, "Hf164–O201": 3.11}}, {"eV_higher": 2.27, "net_spin_moment_mu_B": 0, "new_bonds_angstrom": {"Hf164–O261": 1.93, "Hf166–O221": 2.2, "Hf176–O261": 2.05}, "broken_bonds_angstrom": {"O117–Hf164": 3.06}}]}}], "to_add_to_HSE06's_formation_energies_eV": {"with O from amorphous HfO₂ that is in equilibrium with the element Hf": 5.2}, "agreement_of_the_functionals": {"formation_energies_of_one_sign": "5 of 5"}, "run_times": ["r²SCAN relaxation in our DFT code, 40 runs (260 to 261 atoms): 192 to 3,011 s each on 16 vCPUs (AMD EPYC, AMD EPYC 9755, Intel Xeon, Intel Xeon 6975P-C).", "search of the defect's forms with the learned potential PET-MAD, 2 runs (261 atoms): 355 to 390 s each on 16 vCPUs (AMD EPYC, Intel Xeon).", "r²SCAN single point with a search for lower states in our DFT code, 6 runs (260 to 261 atoms): 168 to 666 s each on 32 vCPUs (AMD EPYC, Intel Xeon).", "r²SCAN rough single points on the proposed forms in our DFT code, 8 runs (261 atoms): 193 to 572 s each on 16 vCPUs (AMD EPYC, AMD EPYC 9755, Intel Xeon, Intel Xeon 6975P-C, Intel Xeon Platinum 8488C).", "relaxations with a learned potential, and not DFT, 10 runs (261 atoms): 6 to 15 s each on one shared H100.", "r²SCAN relaxation in our DFT code, 2 runs (260 to 261 atoms): 18 to 47 s each on one H100.", "r²SCAN single point with a search for lower states in our DFT code (261 atoms): 19 s on one H100.", "HSE06 relaxation in our DFT code (260 atoms): 405 s on 32 vCPUs (AMD EPYC).", "HSE06 single point with a search for lower states in our DFT code (260 atoms): 1,134 s on 32 vCPUs (AMD EPYC).", "HSE06 relaxation in our DFT code, 12 runs (261 to 521 atoms): 24 to 190 s each on one H100.", "HSE06 single point with a search for lower states in our DFT code, 9 runs (261 atoms): 63 to 175 s each on one H100.", "HISS single point with a search for lower states in our DFT code, 5 runs (261 atoms): 80 to 107 s each on one H100.", "HISS single point with a search for lower states in our DFT code (260 atoms): 1,857 s on 32 vCPUs (Intel Xeon).", "TASK single point with a search for lower states in our DFT code, 5 runs (261 atoms): 18 to 20 s each on one H100.", "TASK single point with a search for lower states in our DFT code (260 atoms): 219 s on 32 vCPUs (AMD EPYC).", "HSE06 relaxation in our DFT code (520 atoms): 54 s on one H200."]}